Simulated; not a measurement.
{"formula": "Cu4HfSe4", "space_group": "I-42m", "property": "lattice thermal conductivity", "of": {"temperature_K": 300}, "method": {"name": "the phonons' Boltzmann equation with three-phonon, four-phonon and isotope scattering, and wave-like tunnelling between branches, on forces from r²SCAN", "program": "The DFT code, phono3py 4.13 and FourPhonon 1.3, with our own scripts for the force constants", "known_error": "In our test of r²SCAN near 300 K on 7 crystals with such strongly damped phonons, it was typically a factor of 1.4 from the measured value, and mostly too low."}, "notes": ["The crystal is taken as perfectly ordered, and any mixing of its elements on one kind of site, as in a solid solution, would usually lower the conductivity, and greatly if their masses differ widely.", "The conductivity is a mean over directions, for the perfect lattice as it is at 0 K, whether or not that survives to this temperature.", "The force constants were fitted to the forces in 132 randomly displaced supercells, with Born charges found by perturbation theory with r²SCAN.", "The strongest bonds set the cubic forces' share, which says little of a loosely held atom.", "The carriers' medians are weighted by the heat that each mode carries, and that of the free path needn't be the product of the other two. These medians follow whichever modes still carry the heat, so more scattering can raise them.", "Branches are counted from the lowest at each wavevector.", "The phonons' mesh has 1,210 wavevectors, and a listed mode's share of the heat is that of all its equivalent wavevectors together. The modes nearest Γ also stand for the longer waves that the mesh misses, so their shares, and those of the lowest frequencies, depend on the mesh.", "Tunnelling between branches is in the conductivity, and is left out of the shares of the heat and of the medians.", "An element's sites are numbered in the order in which the structure lists them.", "Wavevectors q are in the reciprocal axes of the conventional cell.", "The values leave out spin–orbit coupling.", "The remaining notes are on the crystal's structure and ground state.", "r²SCAN puts Cu's and Ag's filled d levels too high, so such a compound's gap is typically 0.6 to 1.1 eV too narrow, and can close."], "caution": "Some of these results are doubtful; see the notes after them.", "structure": {"cell": {"a": 5.704, "c": 11.436}, "sites": [["Cu", "4c", 0, 0.5, 0], ["Cu", "4e", 0, 0, 0.2449], ["Hf", "2a", 0, 0, 0], ["Se", "8i", 0.2446, 0.2446, 0.3729]], "relaxed_in": "r²SCAN", "starting_structure": "a calculated one from the Alexandria database"}, "values": {"conductivity_W_per_m_K": 2.2, "conductivity_by_axis_W_per_m_K": {"a": 2.4, "b": 2.4, "c": 1.9}, "isotopically_pure_conductivity_W_per_m_K": 2.2, "conductivity_in_100_nm_grains_W_per_m_K": 1.4, "conductivity_by_axis_within_one_100_nm_grain_W_per_m_K": {"a": 1.5, "b": 1.5, "c": 1.1}, "frequency_below_which_heat_is_carried_in_100_nm_grains_cm-1": {"50%": 38, "90%": 75}, "percent_of_heat_by_the_lowest_three_branches_in_100_nm_grains": 78, "lattice_thermal_diffusivity_mm2_per_s": 1.2, "isochoric_heat_capacity_MJ_per_m3_K": 1.92, "heat_carriers": {"median_free_path_nm": 55, "median_speed_km_per_s": 2.0, "median_lifetime_ps": 22, "percent_of_heat_capacity_that_carries_half_the_heat": 0.49}, "frequency_below_which_heat_is_carried_cm-1": {"50%": 30, "90%": 68}, "percent_of_heat_by_frequency_cm-1": {"0 to 20": 27, "20 to 30": 22, "30 to 40": 20, "40 to 50": 11, "50 to 60": 5, "60 to 70": 5, "70 to 80": 6, "over 80": 3}, "percent_of_heat_by_branch": {"1": 32, "2": 33, "3": 22, "4": 3, "5": 1, "6": 7, "7 to 27": 3}, "modes_that_carry_the_most_heat": [{"branch": 3, "at": "q = (1/11, 0, 0)", "equivalent_wavevectors": 4, "frequency_cm-1": 21, "speed_km_per_s": 3.8, "lifetime_ps": 70, "percent_of_heat": 6.3}, {"branch": 1, "at": "q = (1/11, 0, 0)", "equivalent_wavevectors": 4, "frequency_cm-1": 12, "speed_km_per_s": 2.1, "lifetime_ps": 140, "percent_of_heat": 4.0}, {"branch": 1, "at": "q = (1/11, 1/11, 0)", "equivalent_wavevectors": 4, "frequency_cm-1": 16, "speed_km_per_s": 2.0, "lifetime_ps": 160, "percent_of_heat": 3.5}, {"branch": 2, "at": "q = (1/11, 1/11, 1/5)", "equivalent_wavevectors": 8, "frequency_cm-1": 20, "speed_km_per_s": 2.0, "lifetime_ps": 91, "percent_of_heat": 3.5}, {"branch": 2, "at": "q = (1/11, 0, 1/5)", "equivalent_wavevectors": 8, "frequency_cm-1": 18, "speed_km_per_s": 2.3, "lifetime_ps": 58, "percent_of_heat": 3.3}, {"branch": 2, "at": "q = (1/11, 1/11, 0)", "equivalent_wavevectors": 4, "frequency_cm-1": 17, "speed_km_per_s": 2.2, "lifetime_ps": 110, "percent_of_heat": 2.7}, {"branch": 3, "at": "q = (1/11, 0, 1/5)", "equivalent_wavevectors": 8, "frequency_cm-1": 31, "speed_km_per_s": 3.8, "lifetime_ps": 17, "percent_of_heat": 2.6}, {"branch": 1, "at": "q = (1/11, 0, 1/5)", "equivalent_wavevectors": 8, "frequency_cm-1": 15, "speed_km_per_s": 1.8, "lifetime_ps": 67, "percent_of_heat": 2.5}], "heat_capacity_weighted_anharmonic_linewidth_percent_of_frequency": 4.1, "cubic_forces_at_classical_thermal_displacements_percent_of_harmonic": 20, "four_phonon_percent_of_heat_carrying_phonons_scattering": 11, "tunnelling_percent_of_conductivity": 5}, "ground_state": {"method": "r²SCAN", "program": "dft", "energy_above_hull_meV_per_atom": 48, "magnetic_order": "none"}, "notes_on_the_results": {"notes": ["The conductivity would be 13% higher without four-phonon scattering, and unchanged in the relaxation-time approximation.", "Our own correction for the longest sound waves, which phono3py's mesh samples poorly, gives 15% of the conductivity.", "The grains' walls are taken to scatter every phonon. The conductivity in grains includes 0.11 W/(m K) of tunnelling, which was calculated again with the walls' scattering added to the modes' widths. The values by axis within one grain include tunnelling.", "Tunnelling isn't calculated again for the mean values without four-phonon scattering and with one isotope of each element, but is held at 0.11 W/(m K).", "By the fitted force constants, the lowest optical mode at Γ is 65 cm⁻¹, moving the atoms mostly perpendicular to c, with 61% of its kinetic energy on Cu (31% on Cu2 and 30% on Cu1) and 38% on Se; and the lowest mode of the waves that double the cell, at q = (1/2, 1/2, 0), is 42 cm⁻¹, moving the atoms mostly perpendicular to c, with 52% of its kinetic energy on Cu (52% on Cu1) and 48% on Se. A mode can be low because its atoms are heavy, so these shares needn't show which atom is held most loosely.", "At 300 K its phonons are strongly damped. Heat then also shifts their frequencies, which is left out, and can change the value by a third or more.", "A separate calculation of its harmonic spectrum, by frozen waves, found no imaginary mode at its own wavevectors."]}, "run_times": {"this_property": ["Drawing of randomly displaced supercells: 1 s on 4 vCPUs (Intel Xeon).", "r²SCAN single point, 136 runs: from 16 s (45 atoms, 6 k-points) to 3.3 min (45 atoms, 9 k-points) on 4 vCPUs, summing to 1.7 h.", "r²SCAN DFPT permittivity and Born charges with their ground state (9 atoms, 75 k-points, further k-points of its own for the field's response): 53 s on 4 vCPUs (Intel Xeon 6975P-C).", "phono3py and FourPhonon, phonon Boltzmann transport with three-phonon scattering and randomly sampled four-phonon processes, after a fit of force constants to given forces (9 atoms, 1,210 three-phonon q-points): 3.4 min on 16 vCPUs (AMD EPYC).", "Together these used 7.9 vCPU-hours."]}}